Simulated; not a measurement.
{"formula": "FeNb3S6", "space_group": "P6_322", "property": "magnetic ground state among collinear orders", "method": {"name": "r²SCAN", "program": "dft", "known_error": "On metals of V to Ni other than oxides and halides in our tests, it told rightly whether a magnet has a net moment or is an antiferromagnet in 82 of 96, made strong magnets' net moments 14% too large on average, and gave moments to 13 of 22 that have no magnetic order. Its competing phases and elements may have used one too. Put on one zero, their energies agreed within 0.13 meV per atom in nine of ten, but about one magnetic run in fifty ended in another state."}, "notes": ["The moments are spins alone, and a site's is that within a sphere whose radius is about 0.4 of its atom's shortest bond.", "Without a U, r²SCAN can turn an insulating sulfide or selenide with moments into a metal, as r²SCAN did GaV₄S₈ in our tests, though most such metals had no gap in HSE06 either.", "r²SCAN can give a metal moments that are too large, or that the real one lacks, and can choose the wrong order."], "caution": "Some of these results are doubtful; see the notes after them.", "values": {"magnetic_order": "antiferromagnetic", "kind_of_order_is_decided_in_this_method": true, "net_moment_μB_per_formula_unit": 0.0, "site_moments_μB": {"Fe": [3.26, -3.26], "S": [0.04, -0.04]}, "list_of_orders_from_another_structure_or_filling": [{"order": "spins opposed in 2/3 of the Fe–Fe pairs at 5.82 Å and 2/3 at 6.94 Å", "energy_meV_per_magnetic_atom": -93}, {"order": "the ground state's order (spins opposed in 2/3 of the Fe–Fe pairs at 5.82 Å and half at 6.94 Å)", "energy_meV_per_magnetic_atom": -90}, {"order": "spins opposed in 2/3 of the Fe–Fe pairs at 5.82 Å and 1/3 at 6.94 Å", "energy_meV_per_magnetic_atom": -79}, {"order": "spins opposed in none of the Fe–Fe pairs at 5.82 Å and all at 6.94 Å", "energy_meV_per_magnetic_atom": -40}, {"order": "parallel spins", "energy_meV_per_magnetic_atom": 0}]}, "structure": {"cell": {"a": 5.805, "c": 12.242}, "sites": [["Fe", "2c", "1/3", "2/3", 0.25], ["Nb", "2a", 0, 0, 0], ["Nb", "4f", "1/3", "2/3", 0.5021], ["S", "12i", -0.001, 0.3321, 0.6275]], "relaxed_in": "r²SCAN", "starting_structure": "a measured one from the Crystallography Open Database"}, "measured": ["The measured magnetic order is antiferromagnetic (quoted by Edwards et al., Chemistry of Materials, 2024).", "A real order can be non-collinear, or repeat over a longer distance than any of the few arrangements that are calculated."], "ground_state": {"method": "r²SCAN", "program": "dft", "energy_above_hull_meV_per_atom": 0}, "notes_on_the_results": {"notes": ["By their coarse meshes of k-points, the list's energies can be several meV off.", "Spins are opposed in 2/3 of the Fe–Fe pairs at 5.80 Å and in half at 6.98 Å.", "This is the lowest state found from nine collinear starts. The list's distances and energies, per Fe, are from rougher runs with fewer k-points, on the structure to which parallel spins first relaxed. With the two compared states relaxed and with the full k-points, this state lies 6.8 meV per Fe below parallel spins. The order that is lowest in the list ends 3.1 meV per Fe above this one. The list leaves out further states, from −20 up.", "Parallel spins gain 94 meV per Fe on leaving the crystal's symmetry, under which the electrons share a degenerate level's orbitals equally. That comes from filling some of those orbitals rather than others, together with the distortion, and mostly from the filling if the atoms hardly move. The comparison of the orders allows for it.", "In its magnetic order, a distortion shifts atoms by up to 0.01 Å, which is averaged out in the structure that is given.", "The list is from before parallel spins gained 94 meV per Fe, so its differences hold much of that gain, and aren't couplings of the spins."]}}